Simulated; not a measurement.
{"material": "amorphous Ge₄₇Se₅₃", "family": "selector and phase-change alloys", "design": {"base": "Se", "second": "Ge", "second_percent": 47, "third": null, "third_percent": 0, "fourth": null, "fourth_percent": 0}, "nominal_atomic_percent": {"Ge": 47.0, "Se": 53.0}, "method": "One cell of this glass, which learned potentials quenched from the melt and DFT then relaxed. One cell's values scatter about the glass's. The melts were cooled under a load, which was chosen to bring six trial glasses near their measured densities. So fast a quench leaves more disorder than a real glass has, and the composition may really crystallise or unmix. VASP then calculated the cells in r²SCAN+rVV10 at one k-point, without spin. A cell counts as relaxed if no force is over 0.15 eV/Å. A learned potential proposes how the ions follow a strain or a field, and directions in which it slides are pinned. That can leave one cell's modulus a fifth too high. The moduli are Voigt's averages, an upper bound. Neighbours are counted within 0.4 Å of the sum of their covalent radii but not across four-membered rings, and their means are over the atoms. The mean bond length averages each kind of bond's median. The formation energy is from the elements' crystals and molecules, whose runs had their own cutoff and k-meshes, with no correction. The electrons' responses are plain r²SCAN's. The spectrum is of independent electrons on a finer mesh, with the empty bands raised by HSE06's shift. Tauc's line is fitted where α is 100,000 to 400,000 per cm. The index is at 1550 nm, from that spectrum alone. The index leaves out the defects' absorption, below the Tauc gap or under 0.25 eV in r²SCAN. A nearly gapless cell's index can be a fifth from the others'.", "check_against_measurements": {"summary": "Against measurements on chalcogenide films and glasses, this method's mean error, and its root-mean-square error in a change, were: density 3% low and 4% (32 cases, and 1 with no value); Young's modulus 14% low and 20% (32 cases); index 7% high and 11% (18 cases); dielectric constant κ 4% high and 24% (8 cases, and 2 with no value); Tauc gap 22% low and 29% (27 cases). Over amorphous materials of all sorts, they were 1% high and 2% for 50 bond lengths, and 1% high and 13% for 53 coordination numbers. Between like materials the Tauc gap did no better than predicting no change. There were too few cases to judge dielectric constant κ. No formation energy or thermal conductivity was compared.", "properties": {"density": {"bar": "met", "least_change_taken_as_resolved": "10%"}, "Young's modulus": {"bar": "missed, with an error in a change of 20%, against a bar of 13% and 44% for predicting no change", "least_change_taken_as_resolved": "22%"}, "refractive index": {"bar": "missed, with an error in a change of 11%, against a bar of 3.5% and 22% for predicting no change", "least_change_taken_as_resolved": "13%"}, "mean bond length": {"bar": "missed, with an error in a change of 2.7% among films, against a bar of 2% and 22% for predicting no change", "least_change_taken_as_resolved": "4%"}, "mean coordination number": {"bar": "missed, with an error in a change of 13% (15% among films), against a bar of 10% and 69% for predicting no change", "least_change_taken_as_resolved": "17%"}}, "failed": {"Tauc gap, between like materials": "an error in a change of 29%, against a bar of 9% and 24% for predicting no change"}}, "atoms_in_the_cell": {"Ge": 47, "Se": 53}, "density_g_per_cm3": 4.79, "youngs_modulus_gpa": 29.871, "mean_coordination": 2.96, "mean_bond_length_angstrom": 2.482, "formation_energy_ev_per_atom": -0.137, "static_dielectric_constant": 21.917, "refractive_index": 3.378, "tauc_gap_ev": 0.921, "bulk_modulus_gpa": 23.438, "shear_modulus_gpa": 11.6, "electronic_dielectric_constant": 10.36, "hse06_gap_between_levels_at_gamma_ev": 1.05, "failures": [], "structure_from_the_learned_potential": {"cubic_cell_side_angstrom": 13.878, "positions_angstrom": {"Ge": [[0.972, 13.51, 9.801], [3.111, 6.283, 1.191], [7.41, 11.285, 11.219], [6.964, 7.27, 1.239], [5.092, 10.006, 6.138], [11.341, 5.404, 13.109], [7.779, 13.857, 5.633], [11.984, 4.591, 10.03], [11.557, 11.832, 3.398], [12.853, 7.284, 13.78], [9.711, 6.607, 7.879], [3.546, 1.786, 11.385], [12.28, 1.618, 3.004], [6.334, 3.689, 1.909], [6.03, 3.696, 13.283], [6.938, 10.546, 7.831], [11.139, 9.286, 10.013], [5.606, 7.446, 8.922], [0.494, 9.191, 11.534], [8.375, 4.073, 5.751], [7.928, 8.409, 8.727], [9.266, 4.423, 0.228], [3.665, 5.531, 10.658], [8.156, 0.368, 9.128], [12.505, 0.468, 6.422], [5.524, 2.899, 8.136], [12.454, 12.071, 13.516], [6.767, 10.976, 13.529], [12.97, 5.592, 6.565], [2.465, 0.272, 13.149], [2.708, 3.08, 3.313], [4.068, 10.227, 3.761], [2.318, 8.038, 6.415], [13.521, 11.498, 8.912], [7.96, 10.337, 3.411], [4.169, 10.903, 1.265], [2.014, 3.655, 10.177], [2.124, 11.701, 0.055], [4.931, 2.139, 4.734], [1.256, 13.543, 2.682], [13.658, 5.331, 2.895], [2.013, 12.434, 6.561], [10.684, 3.222, 8.399], [10.41, 7.505, 4.246], [8.666, 10.36, 1.09], [2.482, 1.218, 7.295], [11.152, 1.362, 12.856]], "Se": [[7.736, 5.076, 12.407], [10.611, 0.265, 4.077], [5.569, 12.755, 0.634], [6.695, 12.177, 4.152], [3.061, 3.624, 7.922], [5.923, 1.745, 11.944], [8.604, 12.252, 7.491], [5.16, 9.221, 13.715], [4.55, 4.992, 2.871], [2.137, 10.875, 11.675], [11.674, 3.982, 2.77], [3.753, 7.915, 10.382], [8.782, 13.17, 11.288], [5.856, 5.179, 9.705], [5.617, 11.289, 9.694], [2.941, 12.484, 4.295], [11.625, 3.621, 6.244], [6.675, 1.68, 3.06], [8.458, 6.646, 5.76], [3.371, 0.054, 9.516], [13.165, 7.613, 2.271], [2.435, 8.511, 3.982], [0.181, 9.142, 9.165], [12.869, 0.784, 0.82], [10.336, 12.069, 1.148], [10.645, 0.921, 8.83], [12.093, 9.389, 12.504], [13.82, 5.592, 8.831], [0.177, 1.421, 8.364], [5.829, 4.147, 5.976], [4.889, 7.509, 6.56], [0.164, 10.862, 1.129], [12.668, 3.58, 12.21], [0.31, 0.493, 11.927], [8.603, 9.176, 10.941], [11.44, 11.76, 9.963], [0.346, 1.372, 4.443], [13.383, 11.766, 6.499], [6.515, 8.454, 3.457], [8.27, 5.105, 2.356], [8.523, 4.175, 8.349], [1.026, 7.072, 12.494], [9.359, 2.1, 0.51], [3.042, 1.172, 1.574], [3.029, 10.317, 7.446], [9.962, 10.094, 4.709], [12.052, 7.748, 6.166], [9.292, 8.137, 0.71], [5.399, 0.486, 6.469], [1.255, 4.533, 1.242], [0.916, 5.241, 5.019], [3.919, 4.85, 13.079], [10.595, 6.263, 11.006]]}}, "structure_relaxed_by_dft": {"cubic_cell_side_angstrom": 13.811, "positions_angstrom": {"Ge": [[0.97, 13.253, 9.958], [3.102, 6.196, 1.203], [7.422, 11.024, 11.154], [6.896, 7.193, 1.246], [5.186, 9.937, 6.039], [11.354, 5.653, 13.358], [7.819, 0.056, 5.757], [11.853, 4.727, 10.21], [11.517, 11.919, 3.072], [12.433, 7.873, 0.308], [9.551, 6.553, 7.89], [3.575, 1.749, 11.295], [12.174, 1.722, 3.117], [6.227, 3.602, 1.959], [5.937, 3.684, 13.267], [6.983, 10.476, 7.785], [11.404, 9.525, 9.274], [5.429, 7.386, 8.742], [0.337, 9.315, 11.528], [8.357, 3.925, 5.807], [7.782, 8.297, 8.734], [9.239, 4.458, 0.258], [3.439, 5.446, 10.545], [8.224, 0.206, 9.325], [12.463, 13.714, 6.279], [5.427, 2.837, 8.225], [12.276, 12.362, 13.099], [6.664, 10.884, 13.429], [12.927, 5.47, 6.707], [2.518, 0.398, 13.166], [2.521, 2.964, 3.169], [4.102, 10.234, 3.718], [2.351, 7.975, 6.314], [0.303, 11.369, 8.399], [8.054, 10.322, 3.379], [4.076, 10.825, 1.242], [1.838, 3.471, 10.155], [2.129, 11.757, 13.729], [4.822, 1.969, 4.813], [0.866, 12.939, 3.245], [13.594, 5.285, 3.107], [2.127, 12.325, 6.431], [10.598, 3.283, 8.654], [10.573, 7.396, 4.18], [8.591, 10.322, 1.023], [2.423, 1.114, 7.285], [11.189, 1.439, 12.904]], "Se": [[7.604, 5.16, 12.453], [10.451, 0.326, 3.955], [5.514, 12.675, 0.648], [6.834, 12.167, 4.169], [2.939, 3.552, 7.944], [5.957, 1.766, 11.862], [8.661, 12.137, 7.414], [5.054, 9.124, 13.615], [4.469, 4.907, 2.951], [2.234, 10.788, 11.54], [11.511, 4.083, 3.066], [3.392, 7.785, 9.984], [9.127, 12.638, 11.165], [5.685, 5.165, 9.676], [5.685, 11.367, 9.607], [3.243, 12.585, 4.179], [11.537, 3.548, 6.471], [6.6, 1.595, 3.096], [8.471, 6.498, 5.685], [3.372, 13.81, 9.532], [13.172, 7.556, 2.67], [2.399, 8.602, 3.883], [0.153, 8.945, 9.14], [12.905, 1.056, 0.995], [10.143, 12.112, 0.927], [10.615, 1.06, 9.321], [11.898, 10.095, 11.763], [13.764, 5.564, 8.967], [0.128, 1.099, 8.25], [5.79, 4.002, 6.037], [4.916, 7.406, 6.323], [0.036, 11.042, 0.792], [12.571, 3.732, 12.318], [0.367, 0.584, 12.026], [8.26, 8.803, 11.016], [11.78, 11.855, 8.469], [0.275, 1.387, 4.568], [13.764, 11.631, 5.343], [6.531, 8.484, 3.455], [8.152, 5.037, 2.39], [8.407, 4.156, 8.409], [0.717, 7.35, 12.771], [9.219, 2.113, 0.429], [3.018, 1.088, 1.599], [3.149, 10.222, 7.385], [10.149, 10.062, 4.517], [12.046, 7.63, 6.252], [9.209, 8.067, 0.691], [5.445, 0.324, 6.572], [1.145, 4.451, 1.349], [0.967, 5.051, 5.205], [3.744, 4.678, 13.033], [10.662, 6.517, 11.158]]}}, "run_times": ["melt and quench on a learned NEP in LAMMPS, and an anneal on PET-MAD-S 1.6, 6 runs (100 atoms): 844 to 1,565 s each on 4 vCPUs (AMD EPYC).", "r²SCAN+rVV10 relaxation in VASP, 6 runs (100 atoms): 319 to 1,264 s each on 16 vCPUs (AMD EPYC, Intel Xeon).", "r²SCAN response to a field in VASP, 4 runs (100 atoms): 2,264 to 3,148 s each on 16 vCPUs (AMD EPYC).", "r²SCAN+rVV10 force constants in VASP, 4 runs (100 atoms): 411 to 595 s each on 16 vCPUs (AMD EPYC, Intel Xeon).", "r²SCAN+rVV10 elastic constants in VASP, 6 runs (100 atoms): 568 to 1,225 s each on 16 vCPUs (AMD EPYC, Intel Xeon).", "HSE06 levels in VASP, 4 runs (100 atoms): 133 to 157 s each on 16 vCPUs (AMD EPYC, Intel Xeon).", "r²SCAN optical spectrum in VASP, 4 runs (100 atoms): 314 to 632 s each on 16 vCPUs (AMD EPYC, Intel Xeon)."]}